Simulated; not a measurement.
{"formula": "Mn2Rh", "space_group": "Cmcm", "property": "magnetic ground state among collinear orders", "method": {"name": "r²SCAN", "program": "dft", "known_error": "On metals of V to Ni other than oxides and halides in our tests, it told rightly whether a magnet has a net moment or is an antiferromagnet in 82 of 96, made strong magnets' net moments 14% too large on average, and gave moments to 13 of 22 that have no magnetic order. Its competing phases and elements may have used one too. Put on one zero, their energies agreed within 0.13 meV per atom in nine of ten, but about one magnetic run in fifty ended in another state."}, "notes": ["The moments are spins alone, and a site's is that within a sphere whose radius is about 0.4 of its atom's shortest bond.", "A label such as Mn1 counts that element's sites, in the structure's order.", "Plain r²SCAN's moments in the antiferromagnetic metals that we tested were about right where the measured ones are large, but 1 to 2 μB too high where those are about 2 μB or less. Plain r²SCAN also gives moments, small or large, to many metals that have no magnetic order.", "r²SCAN's large moments on Mn made several metals' volumes over 5% too large in our tests."], "caution": "Some of these results are doubtful; see the notes after them.", "structure": {"cell": {"a": 3.753, "b": 11.73, "c": 3.8}, "sites": [["Mn", "4c", 0, 0.0772, 0.25], ["Mn", "4c", 0, 0.7536, 0.25], ["Rh", "4c", 0, 0.413, 0.25]], "relaxed_in": "r²SCAN", "starting_structure": "a calculated one from the Alexandria database"}, "values": {"magnetic_order": "antiferromagnetic", "kind_of_order_is_decided_in_this_method": true, "net_moment_μB_per_formula_unit": 0.0, "site_moments_μB": {"Mn1": [3.77, -3.77], "Mn2": [3.78, -3.78], "Rh": [0.1, -0.1]}, "list_of_orders": [{"order": "the ground state's order (spins opposed in all of the Mn1–Mn1 pairs at 2.62 Å, all of the Mn2–Mn2 pairs at 2.67 Å, all of the Mn1–Mn2 pairs at 2.75 Å and none at 2.79 Å)", "energy_meV_per_magnetic_atom": -453}, {"order": "spins opposed in all of the Mn1–Mn1 pairs at 2.62 Å, none of the Mn2–Mn2 pairs at 2.67 Å, all of the Mn1–Mn2 pairs at 2.75 Å and all at 2.79 Å", "energy_meV_per_magnetic_atom": -389}, {"order": "spins opposed in all of the Mn1–Mn1 pairs at 2.62 Å, all of the Mn2–Mn2 pairs at 2.67 Å, none of the Mn1–Mn2 pairs at 2.75 Å and all at 2.79 Å", "energy_meV_per_magnetic_atom": -357}, {"order": "parallel spins", "energy_meV_per_magnetic_atom": 0}]}, "ground_state": {"method": "r²SCAN", "program": "dft", "energy_above_hull_meV_per_atom": 0}, "notes_on_the_results": {"notes": ["By their coarse meshes of k-points, the list's energies can be several meV off.", "Spins are opposed in all of the Mn1–Mn1 pairs at 2.62 Å and in all of the Mn2–Mn2 pairs at 2.67 Å. The spins form alternating (001) layers, 1.9 Å apart.", "This is the lowest state found from 29 collinear starts. The list's distances and energies, per Mn, are from rougher runs with fewer k-points, on one structure close to the final one. With the two compared states relaxed and with the full k-points, this state lies 288 meV per Mn below parallel spins. The list leaves out further states, from −328 up."]}}